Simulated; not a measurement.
{"formula": "Ba2CaGa3Sn4", "space_group": "P-4m2", "property": "orbital make-up of the electronic states", "method": {"name": "r²SCAN, with Löwdin's projections of the states", "program": "our DFT code", "known_error": "In our tests on 61 crystals, our DFT code and VASP agreed within 0.05 eV on a centre and 1 point on a share nine times in ten, but another choice of orbitals often changes a share by 10 to 60% of itself, and typically moves a centre by 0.1 eV, or by 0.3 for an early metal's d and 0.7 for a metal's p."}, "notes": ["Our DFT code projects the states on free atoms' orbitals, made orthogonal by Löwdin's method, and our own script averages over energy, so counts and shares are approximate.", "A shell's centre is the mean energy of the middle 80% of its filled states, over all its element's atoms, and its marks are the means around their 10% and 90% points. Its count includes its share of the bonds, so a formally empty shell has one too.", "Energies are from the Fermi level, and states are counted down to −17 eV. A shell may have gaps between its marks, so its centre is a mean and needn't be a level. Weight in a distant band can pull a mark far out, and the centre too.", "Densities of states are of both spins, and are converged to about 5%, except beside narrow peaks and in dips. Those at the Fermi level are averaged over about 0.1 eV, so beside a steep edge they take in its tail.", "The rest of the states lies in shells that aren't named, such as most elements' outer s, or in no orbital, as between the atoms. Most metals' empty p shells aren't projected on, so their neighbours' counts and shares take in part of that weight.", "The empty d shells of Ba and Ca are projected on for the shares, and not for the counts.", "The d shells of Ba and Ca are wide enough to take in part of the neighbours' states, so their weight at the Fermi level can be too high.", "These states are calculated without spin–orbit coupling, which would split Ba 5p and Sn 5p."], "structure": {"cell": {"a": 4.848, "c": 12.503}, "sites": [["Ba", "2g", 0, 0.5, 0.2658], ["Ca", "1a", 0, 0, 0], ["Ga", "1b", 0.5, 0.5, 0], ["Ga", "2g", 0, 0.5, 0.6252], ["Sn", "1c", 0.5, 0.5, 0.5], ["Sn", "1d", 0, 0, 0.5], ["Sn", "2g", 0, 0.5, 0.8482]], "relaxed_in": "r²SCAN", "starting_structure": "a calculated one from the Alexandria database"}, "values": {"filled_shells": {"Ba 5p": {"electrons_per_atom": 6.0, "centre_eV": -14.13, "lower_mark_eV": -14.2, "upper_mark_eV": -13.9}, "Ga 4s": {"electrons_per_atom": 1.4, "centre_eV": -6.09, "lower_mark_eV": -9.2, "upper_mark_eV": -1.7}, "Ga 4p": {"electrons_per_atom": 2.2, "centre_eV": -3.23, "lower_mark_eV": -8.2, "upper_mark_eV": -0.7}, "Sn 5s": {"electrons_per_atom": 1.5, "centre_eV": -7.02, "lower_mark_eV": -9.5, "upper_mark_eV": -2.4}, "Sn 5p": {"electrons_per_atom": 3.0, "centre_eV": -2.44, "lower_mark_eV": -6.9, "upper_mark_eV": -0.6}}, "states_at_the_fermi_level_per_eV_per_atom": 0.47, "mean_states_per_eV_per_atom_in_ranges_from_the_fermi_level": {"−1.5 to 0 eV": 0.48, "−0.3 to 0 eV": 0.53, "0 to 0.3 eV": 0.43, "0 to 1.5 eV": 0.46}, "shares_at_the_fermi_level_percent": {"Sn 5p": 30, "Ga 4p": 22, "Ba 5d": 16, "Ga 4s": 12, "Sn 5s": 8, "Ca 3d": 8, "the rest": 5}, "states_at_the_fermi_level_per_eV_per_atom_of_its_element": {"Ba 5d": 0.38, "Ca 3d": 0.36, "Ga 4s": 0.18, "Ga 4p": 0.34, "Sn 5s": 0.093, "Sn 5p": 0.35}}, "ground_state": {"method": "r²SCAN", "program": "our DFT code", "energy_above_hull_meV_per_atom": 136, "magnetic_order": "none"}, "notes_on_the_results": {"notes": ["Within 1.5 eV of the Fermi level the density of states, per eV and atom and averaged over about 0.1 eV, is highest (0.74) at +1.45 eV. Within 1.5 eV of the Fermi level it is lowest (0.25) at −0.70 eV."]}, "run_times": {"this_property": ["Our DFT code, r²SCAN single point with density of states, 2 runs (10 atoms, 192 k-points, 1,176-point k-mesh for the density of states): 29 to 30 s each on 16 vCPUs (AMD EPYC).", "Of these, the runs added for the analysis of the shells (methods run: r²SCAN) used 8.0 vCPU-minutes.", "Of these, the runs added for the analysis of the Fermi level (methods run: r²SCAN) used 7.7 vCPU-minutes.", "A calculation may also rest on runs that weren't added for it."]}}